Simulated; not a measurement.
{"formula": "Cs3Cu2NpCl9", "space_group": "C2/m", "property": "magnetic ground state among collinear orders", "method": {"name": "r²SCAN+rVV10", "program": "dft", "known_error": "On compounds of Ce, Yb and the actinides in our tests, it told rightly whether a magnet has a net moment or is an antiferromagnet in 29 of 41, and gave moments to 30 of 43 that have no magnetic order."}, "notes": ["The moments are spins alone, and a site's is that within a sphere whose radius is about 0.4 of its atom's shortest bond.", "A label such as Cl2 counts that element's sites, in the structure's order.", "The values with spin–orbit coupling rest on a further run, with no atom moved and the spins started along c. All the others leave it out. A small change in an actinide's spin doesn't show that the coupling matters little.", "r²SCAN binds monovalent Cu in halides too weakly against divalent Cu and the metal, by 0.3 to 0.5 eV for each Cu atom in our tests against measurement. So it makes the real CuCl, CuBr and CuI unstable, and halides with less Cu too stable.", "A partly filled 5f shell has several states in r²SCAN, and a calculation can end in one that is up to 0.1 eV per atom above the lowest, with another gap and another ranking of the magnetic orders. An order of the 5f electrons can distort a crystal far more here than it really does: in our tests it strained a cubic one by 3.5%.", "The moments on neptunium are the spins alone, without the orbital moment, which opposes the spin and is usually as large or larger. The real moments on neptunium, and their order, may be quite different, or they may vanish.", "The fillings of the 5f orbitals in these states weren't compared, so some of the difference between them may not be a coupling of the spins.", "The ground state's band edges weren't searched for again with spin–orbit coupling, so its gap with that may be too wide. The ground state's two gaps alone don't show whether spin–orbit coupling has inverted the bands.", "Without a U, r²SCAN+rVV10 can turn an insulating oxide or halide with moments into a metal.", "r²SCAN+rVV10 can give a metal moments that are too large, or that the real one lacks, and can choose the wrong order."], "caution": "Some of these results are doubtful; see the notes after them.", "values": {"magnetic_order": "antiferromagnetic", "kind_of_order_is_decided_in_this_method": true, "net_moment_μB_per_formula_unit": 0.0, "site_moments_μB": {"Cu": [0.22, -0.22], "Np": [3.35, -3.35], "Cl2": [0.04, -0.04]}, "with_spin_orbit": {"sizes_of_spin_moments_μB": {"Cu": 0.18, "Np": 3.15}}, "without_it_on_the_same_k_points": {"sizes_of_spin_moments_μB": {"Cu": 0.22, "Np": 3.36}}, "list_of_orders_from_another_structure_or_filling": [{"order": "the ground state's order (spins opposed in 2/3 of the Np–Np pairs at 7.24 Å and all at 8.97 Å)", "energy_meV_per_magnetic_atom": -325}, {"order": "spins opposed in 2/3 of the Np–Np pairs at 7.24 Å and none at 8.97 Å", "energy_meV_per_magnetic_atom": -255}, {"order": "parallel spins", "energy_meV_per_magnetic_atom": 0}, {"order": "spins opposed in none of the Np–Np pairs at 7.24 Å and all at 8.97 Å", "energy_meV_per_magnetic_atom": 91}]}, "structure": {"cell": {"a": 12.861, "b": 7.112, "c": 8.984, "beta": 93.21}, "sites": [["Cs", "2a", 0, 0, 0], ["Cs", "4i", 0.3321, 0, 0.6832], ["Cu", "4i", 0.3392, 0, 0.1238], ["Np", "2c", 0, 0, 0.5], ["Cl", "2b", 0, 0.5, 0], ["Cl", "4e", 0.25, 0.25, 0], ["Cl", "4i", 0.1673, 0, 0.3375], ["Cl", "8j", 0.0874, 0.2633, 0.6768]], "relaxed_in": "r²SCAN+rVV10", "starting_structure": "a calculated one from the Alexandria database"}, "ground_state": {"method": "r²SCAN+rVV10", "program": "dft", "energy_above_hull_meV_per_atom": 39}, "notes_on_the_results": {"notes": ["By their coarse meshes of k-points, the list's energies can be several meV off.", "The runs in the list of orders had another structure, spin state or filling of the orbitals than the ground state, so their energies don't measure the coupling of its spins.", "The crystal's relaxation began in space group P-3m1 with 15 atoms in the primitive cell, and didn't keep that symmetry.", "Spins are parallel out to 7.11 Å, and opposed in all of the Np–Np pairs at 7.35 Å and in all at 8.98 Å. The pairs that Cl bridges at over 140° are Cu–Cl–Cu at 4.72 Å (180°) and 4.81 Å (180°), 1/3 opposed; and Cu–Cl–Np at 5.25 Å (173°) and 5.67 Å (174°), 2/3 opposed. With its spins parallel, the net moment is 3.00 μB per formula unit, which counts the spin outside the spheres too.", "This is the lowest state found from 16 collinear starts. The list's distances and energies, per Np, are from rougher runs with fewer k-points, on the structure to which parallel spins first relaxed. With the two compared states relaxed and with the full k-points, this state lies 46 meV per Np below parallel spins. The list leaves out further states, from −173 up.", "Parallel spins gain 59 meV per Np on leaving the crystal's symmetry, under which the electrons share a degenerate level's orbitals equally. That comes from filling some of those orbitals rather than others, together with the distortion, and mostly from the filling if the atoms hardly move. The comparison of the orders allows for it.", "Spin–orbit coupling, which the search of orders leaves out, splits an f shell's levels by itself, so the real crystal may gain nothing by distorting.", "The list's differences are far larger than the final runs', so its states probably have other fillings of the orbitals, and those differences aren't couplings of the spins.", "The ground state's Fermi level lies about 0.2 eV below a gap of about 1.0 eV, with 2 holes between them for every 30 atoms. r²SCAN puts the filled 5f levels of neptunium too high and the empty ones too low, which can close a gap."]}}